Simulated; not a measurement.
{"formula": "GeSe", "space_group": "Pnma", "property": "a dopant's or impurity's charge states, levels and formation energy", "of": {"defect": "O on Se's site"}, "series": ["Guests on Se's site in GeSe (Pnma)", "O on Se's site in different crystals"], "results": {"r²SCAN+rVV10": {"method": {"name": "r²SCAN+rVV10 supercell at one k-point, searched from several starting structures in PBEsol, corrected for its size, and set against HSE06's band edges, with the energies of the states that are stable or nearly so from a larger supercell of 96 atoms at four k-points", "program": "VASP 6.6.1 for the supercells and the alignment of the band edges, and our DFT code for the host's permittivities, gap in HSE06 and competing phases, with our own scripts for the search, the relaxations and the size correction", "known_error": "As it's run here, against 16 measured levels of s and p elements on a site (12 in Si or Ge), this method was 0.09 eV off on average, or 7% of the gap (34% at worst), where guessing mid-gap is 31% off. That passed our mark. It gave no value for 2 more. The tests of the method as it's run here weren't blind: the calculation, and our rules for which values count, were refined after results on those cases had been seen, though nothing was fitted to them. Formation energies were checked only for 8 interstitial 3d metals in Si, and were 0.43 eV (16%) from measured ones on average, and mostly too low.", "formation_energies": "They are VASP's, all raised by 0.10 eV, which is our DFT code's difference from it on single points at a charge of 0, each with its own elements. That is because VASP's PAW files here are lighter."}, "values": {"host_band_gap_in_HSE06_eV": 1.36, "stable_charges": [0, -2], "further_charges_may_be_stable": true, "transition_levels": [{"charges": "0/-2", "above_valence_band_eV": 1.34, "below_conduction_band_eV": 0.02}], "formation_energy_with_fermi_level_at_valence_band_top_eV": {"0": 1.19, "-1": 2.61, "-2": 3.86}, "formation_energy_with_fermi_level_in_mid_gap_eV": 1.19, "growth_for_these_energies": {"favours_the_defect": "most", "chemical_potentials_from_elements_at_0_K_eV": {"O": -2.85, "Se": -0.45}, "in_equilibrium_with": ["the phases into which the crystal would decompose, in its place", "solid GeSe₂ from the Materials Project", "solid GeO₂ from the Materials Project"]}}, "bader_charges": {"method": "Bader's partition of r²SCAN+rVV10's density in our DFT code, on VASP's structures and spins, in units of e. They are usually much smaller than formal charges.", "by_the_cell's_charge": {"0": {"guest": -1.27, "atom_that_it_replaces": -0.69, "nearest_neighbours": [{"element": "Ge", "count": 3, "mean_charge": 0.9, "in_the_perfect_crystal": 0.69}]}, "−2": {"guest": -1.29, "atom_that_it_replaces": -0.69, "nearest_neighbours": [{"element": "Ge", "count": 2, "mean_charge": 0.93, "in_the_perfect_crystal": 0.69}]}}}, "second_code": {"method": "Our DFT code repeated the stable states in r²SCAN+rVV10 as single points on VASP's structures and spins, with its own PAW files and its own energies of the elements. It then searched each for a lower electronic state, with the spin free and the atoms held. The structures, the band edges, any change in a larger supercell and any hydrogen-like estimate are taken from the first calculation, so those aren't checked.", "levels_above_valence_band": {"(0/−2)": {"VASP_eV": 1.34, "dft_eV": 1.34, "difference_as_percent_of_the_gap": 0.5}}, "formation_energy_from_the_elements_in_mid_gap": {"VASP_eV": -1.32, "dft_eV": -1.22, "difference_as_percent": 7.9}, "search_by_charge": {"0": "It found no state more than 0.05 eV lower.", "−2": "It found no state more than 0.05 eV lower."}}}, "HSE06": {"method": {"name": "HSE06 supercell at one k-point, with the atoms relaxed from where r²SCAN+rVV10 left them after a search in PBEsol, and corrected for its size, with r²SCAN+rVV10's changes of energy in a larger supercell of 96 atoms at four k-points", "program": "Our DFT code, after the semilocal runs in VASP 6.6.1, with our own scripts for the search, the relaxations and the size correction", "known_error": "As it's run here, against 18 measured levels of s and p elements on a site (13 in Si or Ge), this method was 0.08 eV off on average, or 9% of the gap (36% at worst), and mostly too high, where guessing mid-gap is 32% off. That passed our mark. The tests of the method as it's run here weren't blind: the calculation, and our rules for which values count, were refined after results on those cases had been seen, though nothing was fitted to them."}, "values": {"host_band_gap_eV": 1.37, "stable_charges": [0], "transition_levels": []}}, "DD-RSH-CAM": {"method": {"name": "DD-RSH-CAM supercell at one k-point, with the atoms relaxed from where r²SCAN+rVV10 left them after a search in PBEsol, and corrected for its size, with r²SCAN+rVV10's changes of energy in a larger supercell of 96 atoms at four k-points", "program": "Our DFT code, after the semilocal runs in VASP 6.6.1, with our own scripts for the search, the relaxations and the size correction", "known_error": "As it's run here, against 16 measured levels of s and p elements on a site (13 in Si or Ge), this method was 0.10 eV off on average, or 10% of the gap (42% at worst), and mostly too high, where guessing mid-gap is 31% off. That passed our mark. It gave no value for 2 more. The tests of the method as it's run here weren't blind: the calculation, and our rules for which values count, were refined after results on those cases had been seen, though nothing was fitted to them."}, "values": {"host_band_gap_eV": 1.31, "stable_charges": [0], "transition_levels": []}}}, "formation_energy_from_the_elements_in_mid_gap": {"about": "The guest comes from its element at 0 K, and any atom that it replaces returns to its own, so no compound limits their chemical potentials. The Fermi level is in the middle of HSE06's gap, and each method has its own lowest charge there. The elements have r²SCAN's structures and magnetic orders in each method, but for weak moments and moves worth under 0.05 eV, and any change that r²SCAN found in a larger supercell is added in each. Unless it's noted otherwise, the r²SCAN and rev-vdW-DF2 values are VASP's, shifted by our DFT code's difference from it on single points in r²SCAN. The HSE06 value comes from the same code and supercells as its levels, with no dispersion forces. The rev-vdW-DF2 value comes from single points in VASP on r²SCAN's structures and spins, at each charge within 0.5 eV of the lowest in r²SCAN. HSE06's and rev-vdW-DF2's formation energies haven't been checked against measurements.", "r²SCAN+rVV10": {"program": "VASP, shifted towards our DFT code", "charge": 0, "energy_eV": -1.22}, "HSE06": {"program": "our DFT code", "charge": 0, "energy_eV": -1.07, "by_charge_with_fermi_level_at_valence_band_top_eV": {"0": -1.07}}, "rev-vdW-DF2": {"program": "VASP, shifted towards our DFT code", "charge": 0, "energy_eV": -1.3}, "agreement": {"on_the_sign": "they agree", "spread_eV": 0.23, "spread_as_percent_of_the_mean_size": 19}}, "explaining_quantities": {"about": "These are for the first supercell, and the charges that came out stable, except those whose energy is only an estimate. Each functional relaxes from the last one's structure, and stops once it's predicted to gain under 8 meV more (16 in r²SCAN, after its first step), so distances may be a few hundredths of an Å off its own minimum, or still the last one's. One k-point can split bonds that should be equal, by as much as 6% for a soft centre in a narrow gap, and so a splitting of that size doesn't show a real distortion. A guest's move off its site may be false too. Orbitals are Kohn–Sham ones at the supercell's one k-point, which misses the band edges, and count from that functional's own valence-band top with no correction for the cell's charge, so they aren't transition levels. The nearest atoms needn't all be bonded.", "host_band_edges_on_r²SCAN+rVV10's_structure_with_the_mean_potentials_aligned": {"r²SCAN+rVV10": {"valence_band_top_eV": 0.0, "conduction_band_bottom_eV": 1.02}, "HSE06": {"valence_band_top_eV": -0.15, "conduction_band_bottom_eV": 1.21}}, "host_static_permittivity_in_r²SCAN_principal_values": [16.9, 17.6, 22.3], "r²SCAN+rVV10": {"moments_and_shares": "within VASP's atomic spheres", "nearest_atoms_of_the_replaced_atom_Å": {"Ge": [2.54, 2.55, 2.56]}, "by_charge": {"0": {"nearest_atoms_Å": {"Ge": [1.99, 2.02]}, "guest_off_its_site_Å": 0.62, "largest_move_of_a_host_atom_Å": 0.47, "the_cell's_moment_μB": 0, "highest_filled_orbital": {"eV": -0.21, "percent_on_the_guest": 1}, "lowest_empty_orbital": {"eV": 1.42, "percent_on_the_guest": 1}}, "-2": {"nearest_atoms_Å": {"Ge": [1.84, 2.96]}, "guest_off_its_site_Å": 0.91, "largest_move_of_a_host_atom_Å": 0.89, "the_cell's_moment_μB": 0, "highest_filled_orbital": {"eV": 0.36, "percent_on_the_guest": 2}, "lowest_empty_orbital": {"eV": 1.36, "percent_on_the_guest": 1}}}}, "HSE06": {"moments_and_shares": "Hirshfeld's and Voronoi's, in our DFT code", "nearest_atoms_of_the_replaced_atom_Å": {"Ge": [2.53, 2.55, 2.56]}, "by_charge": {"0": {"nearest_atoms_Å": {"Ge": [1.99, 2.02]}, "guest_off_its_site_Å": 0.63, "largest_move_of_a_host_atom_Å": 0.47, "the_cell's_moment_μB": 0, "highest_filled_orbital": {"eV": -0.23, "percent_on_the_guest": 1}, "lowest_empty_orbital": {"eV": 1.78, "percent_on_the_guest": 1}}}}, "DD-RSH-CAM": {"moments_and_shares": "Hirshfeld's and Voronoi's, in our DFT code", "nearest_atoms_of_the_replaced_atom_Å": {"Ge": [2.54, 2.55, 2.57]}, "by_charge": {"0": {"nearest_atoms_Å": {"Ge": [1.97, 2.0]}, "guest_off_its_site_Å": 0.64, "largest_move_of_a_host_atom_Å": 0.49, "the_cell's_moment_μB": 0, "highest_filled_orbital": {"eV": -0.21, "percent_on_the_guest": 1}, "lowest_empty_orbital": {"eV": 1.71, "percent_on_the_guest": 1}}}}}, "structure": {"host": {"relaxed_in": "r²SCAN+rVV10", "relaxed_by": "our DFT code", "cell": {"a": 10.967, "b": 3.797, "c": 4.549}, "sites": [["Ge", "4c", 0.1245, 0.25, 0.1161], ["Se", "4c", 0.3517, 0.25, 0.9891]], "starting_structure": "a measured one from the Crystallography Open Database"}, "defect_in_r²SCAN+rVV10": {"supercell_vectors_Å": [[0.0, -3.797, -9.098], [0.0, -11.391, 0.0], [-10.967, 0.0, -4.549]], "the_16_nearest_atoms_from_the_guest_by_charge_Å": {"0": [["Ge", -1.83, -0.03, 0.76], ["Ge", 0.65, -1.53, -1.09], ["Ge", 0.64, 1.55, -1.12], ["Se", -1.72, -1.91, -1.95], ["Se", -1.75, 1.85, -1.99], ["Se", -1.54, 1.8, 2.54], ["Se", -1.54, -1.87, 2.54], ["Se", 0.48, 3.72, 0.34], ["Se", 0.49, -3.75, 0.35], ["Ge", 0.9, 1.88, 3.27], ["Ge", 0.9, -1.87, 3.29], ["Ge", 3.53, -0.11, 2.21], ["Ge", -2.01, -0.05, -3.68], ["Se", 0.49, -0.02, -4.18], ["Se", 3.81, 1.79, 0.5], ["Ge", 3.52, -0.11, -2.36]], "-2": [["Ge", 0.92, 0.79, -1.36], ["Ge", -1.79, -0.3, 0.28], ["Ge", 0.82, 1.54, 2.39], ["Se", -1.71, 1.52, 2.12], ["Ge", 1.78, -2.19, -1.63], ["Se", -1.34, 1.43, -2.6], ["Se", -1.48, -2.29, 1.91], ["Se", 0.68, 3.28, -0.1], ["Ge", 0.99, -2.27, 2.43], ["Se", -0.89, -2.29, -2.53], ["Ge", -1.8, 3.38, 0.33], ["Ge", 3.81, -0.61, 1.69], ["Se", 4.02, 1.25, -0.08], ["Se", 0.78, -0.4, 4.17], ["Se", 0.88, -4.27, -0.21], ["Ge", -1.64, -4.12, 0.13]]}}}, "notes": {"on all the methods": ["Charges from +2 to −2 were calculated, in a supercell of 48 atoms whose images lie 9.9 Å apart. There, at one mean-value k-point, away from Γ, VASP relaxed 59 defect structures with PBEsol, and then, with r²SCAN+rVV10, the best at each charge that the defect held. A relaxation stops, often at its first step in the second functional, once it is predicted to gain under 4 meV more in the first or 8 meV in the second (16 after its first step), and that gain is counted. One that runs out of steps may have up to 50 meV left. The size correction (after Kumagai and Oba) uses a static permittivity of 17 to 22 by axis. Of the structures in PBEsol, 24 began from random distortions, at charges of 0 and −2, and four of these came to no usable end. Where PBEsol left other forms near the best there, the lowest few were relaxed in r²SCAN+rVV10 too. Last, three in PBEsol began from the best structure of a nearby charge. That stage, with its finds carried to nearby charges, lowered the first supercell's own state by 0.46 eV at −1 and 0.40 eV at −2. Since the first supercell's size can decide between close structures, one more of them, at a charge of −2, was relaxed in r²SCAN+rVV10 in a larger one too. No clearly lower state came of that.", "An electron that might trap itself beside it wasn't sought.", "Only the nearest neighbours are listed, so longer bonds may be left out.", "Every value leaves out spin–orbit coupling, which in r²SCAN+rVV10 narrows the host's gap by 0.02 eV (2%).", "The host was relaxed with its symmetry kept. On a coarser k-mesh that both codes took, VASP's gap with the supercell's PAW files differs from our DFT code's in HSE06 by −0.004 eV (−0.3%), and in DD-RSH-CAM by +0.037 eV (+2.8%).", "DD-RSH-CAM's share of exact exchange comes from the electronic permittivity in r²SCAN, and wasn't made self-consistent. Fitted to the screening in the random-phase approximation on r²SCAN's bands, its inverse range is 1.23 Å⁻¹.", "The search can still miss a lower structure. In 91 settled defects of a random sample, twelve further random starting structures at each charge that they held lowered the least energy at some Fermi level by over 0.1 eV in 11, in r²SCAN's first supercell. The median of those falls was 0.4 eV (17% of the gap), and the largest 1.9 eV. Counting unstable charges too, 27 of 424 states fell by over 0.1 eV. This record's values include no such further random structures.", "At a charge of −1 and −2, the stage with random starts replaced the search's earlier state, for a gain of under 0.5 eV. That earlier state may not have gone on to any larger supercell or hybrid, where it could be the lower. ", "To scale any error here, 0.1 eV is 7.4% of this crystal's gap in HSE06. The tests and other runs of ours that the methods' notes cite mostly used earlier builds of the programs."], "on r²SCAN+rVV10": ["Aligned by the mean electrostatic potential, HSE06's valence-band top lies 0.15 eV below r²SCAN+rVV10's, and its conduction-band bottom 0.19 eV above r²SCAN+rVV10's, whose gap is 1.02 eV with the supercell's settings. Unless it is said below, a deep level stays put while those edges move, so its depth changes by that edge's shift.", "With r²SCAN+rVV10, VASP also relaxed the states that are stable or nearly so in a larger supercell, of 96 atoms whose images lie 14.2 Å apart, and corrected them likewise. That changed their energies by +0.11 eV at 0, +0.08 eV at −1 and +0.31 eV at −2. In that cell they and the perfect crystal were last relaxed with four k-points in place of one, which by itself changed their energies by up to 0.03 eV. The results include those changes, while the structures are the first cell's. Any other charge takes the change of the nearest one that was repeated. Counting from the valence-band top, the first cell alone gave (0/−2) at 1.23 eV. A still larger cell might move (0/−2) and the formation energy by up to as much again, either way.", "The level (0/−2) takes more than one electron at once, but there the charge −1 lies 0.08 eV higher, so near that a negative U isn't shown.", "At a charge of −2, it has 2 Ge at 1.83 Å, where Se had 3 Ge at 2.56 Å (of which 1 Ge is now 3.26 Å away), and lies 0.9 Å off the site, and 3 Ge atoms have moved 0.8 to 0.9 Å off their sites.", "These energies put the crystal 12 meV per atom above its competing phases of other formulas, which is within the functional's error, so it is taken as level with them, which narrows the chemical potentials' range or fixes them.", "At a charge of −2 at least one starting structure didn't settle, or moved atoms too far out for this cell, and is left out. That near the conduction-band bottom, and at so high a charge, (0/−2) may not lie in the gap at all, given the error of the correction for the cell's size.", "With the Fermi level at the valence-band top, the formation energy is 2.81 eV at a charge of +2. By these runs that charge is never stable, and in a larger cell the defect may not keep it.", "O₂ is taken as no richer than at 1000 K and 1 bar, and all else is at 0 K.", "The level (0/−2) lies inside r²SCAN's own conduction band, and would leave the gap if it moved with that edge to HSE06's.", "The chemical potentials rest on energies at 0 K in r²SCAN+rVV10, by our DFT code, of the elements, the host and any competing phases, each relaxed within its symmetry and searched for lower magnetic states in small cells. Those phases were picked from lists of known and predicted crystals by earlier calculations and learned potentials' estimates, so one may have been missed. Unmeasured cells that seem to be only the host with a little of the guest weren't counted."], "on HSE06": ["Our DFT code then relaxed the perfect cell and four of the defect's structures in HSE06, on the same lattice but without dispersion forces. The perfect cell's atoms moved by up to 0.02 Å, which gained 0.01 eV, and the defect's structures were given the same moves beforehand. The valence-band top and the gap of 1.37 eV are HSE06's by our DFT code for the crystal's own cell, whose atoms were relaxed likewise, but on a k-mesh and with its symmetry kept. That widened the gap by 0.01 eV.", "At each structure's end our DFT code searched for a lower electronic state, with the net spin free. The atoms were held in that search, so it can miss a state that is lower only once they have moved. For the states that count it found none more than 0.03 eV lower.", "With r²SCAN+rVV10, VASP also relaxed the states that are stable or nearly so in a larger supercell, of 96 atoms whose images lie 14.2 Å apart, and corrected them likewise. That changed their energies by +0.11 eV at 0, +0.08 eV at −1 and +0.31 eV at −2. In that cell they and the perfect crystal were last relaxed with four k-points in place of one, which by itself changed their energies by up to 0.03 eV. HSE06 wasn't run in that cell, and its energies at those charges are given the same changes. A still larger cell might move a level by up to as much again, either way. Any other charge takes the change of the nearest one that was repeated.", "The defect is neutral at every Fermi level, with no level found in the gap. No positive state was found to be stable in the gap. No negative state was found to be stable in the gap (though the crossing (0/−2) lies only 0.01 eV inside the conduction band).", "Counting from the valence-band top, the study from r²SCAN+rVV10's energies, in HSE06's gap of 1.36 eV on r²SCAN's structure, has (0/−2) at 1.34 eV.", "At a charge of −2 it can rearrange, but the best such structure that was found misses being stable by 0.02 eV where it comes nearest: it has 2 Ge at 1.81 Å, where Se had 3 Ge at 2.55 Å (of which 1 Ge is now 3.28 Å away), and lies 0.9 Å off the site, and 3 Ge atoms have moved 0.8 to 0.9 Å off their sites.", "The defect's own relaxation in HSE06 gained 0.04 eV at +2, 0.01 eV at 0, 0.04 eV at −1 and 0.04 eV at −2.", "At a charge of −2 at least one starting structure didn't settle, or moved atoms too far out for this cell, and is left out."], "on DD-RSH-CAM": ["Our DFT code then relaxed the perfect cell and four of the defect's structures in DD-RSH-CAM, on the same lattice but without dispersion forces. The perfect cell's atoms moved by up to 0.02 Å, which gained 0.01 eV, and the defect's structures were given the same moves beforehand. The valence-band top and the gap of 1.31 eV are DD-RSH-CAM's by our DFT code for the crystal's own cell, whose atoms were relaxed likewise, but on a k-mesh and with its symmetry kept. That hardly changed the gap. DD-RSH-CAM's share of exact exchange falls from 100% at short range to 8% at long range, which is the inverse of the crystal's electronic permittivity, and is half way between at 0.4 Å.", "At each structure's end our DFT code searched for a lower electronic state, with the net spin free. The atoms were held in that search, so it can miss a state that is lower only once they have moved. For the states that count it found none more than 0.03 eV lower.", "With r²SCAN+rVV10, VASP also relaxed the states that are stable or nearly so in a larger supercell, of 96 atoms whose images lie 14.2 Å apart, and corrected them likewise. That changed their energies by +0.11 eV at 0, +0.08 eV at −1 and +0.31 eV at −2. In that cell they and the perfect crystal were last relaxed with four k-points in place of one, which by itself changed their energies by up to 0.03 eV. DD-RSH-CAM wasn't run in that cell, and its energies at those charges are given the same changes. A still larger cell might move a level by up to as much again, either way. Any other charge takes the change of the nearest one that was repeated.", "The defect is neutral at every Fermi level, with no level found in the gap. No positive state was found to be stable in the gap. No negative state was found to be stable in the gap (though the crossing (0/−2) lies only 0.01 eV inside the conduction band).", "Counting from the valence-band top, the study from r²SCAN+rVV10's energies, in HSE06's gap of 1.4 eV, has (0/−2) at 1.34 eV. That puts (0/−2) 0.02 eV below HSE06's conduction-band bottom.", "At a charge of −2 it can rearrange, but the best such structure that was found misses being stable by 0.02 eV where it comes nearest: it has 2 Ge at 1.80 Å, where Se had 3 Ge at 2.56 Å (of which 1 Ge is now 3.28 Å away), and lies 0.9 Å off the site, and 3 Ge atoms have moved 0.7 to 0.9 Å off their sites.", "The defect's own relaxation in DD-RSH-CAM gained 0.05 eV at +2, 0.03 eV at 0, 0.07 eV at −1 and 0.06 eV at −2.", "At a charge of −2 at least one starting structure didn't settle, or moved atoms too far out for this cell, and is left out."]}, "run_times": ["HSE06 single point, with a search for lower states, in our DFT code (48 atoms): 817 s on 8 vCPUs (Intel Xeon).", "HSE06 relaxation, with a search for lower states, in our DFT code, 5 runs (48 atoms): 244 to 944 s each on 8 vCPUs (AMD EPYC, Intel Xeon).", "HSE06 band edges of the host in our DFT code, 2 runs (8 atoms): 22 to 26 s each on 16 vCPUs (AMD EPYC, Intel Xeon).", "HSE06 relaxation of the host's own cell in our DFT code (8 atoms): 38 s on 8 vCPUs (Intel Xeon).", "DD-RSH-CAM single point, with a search for lower states, in our DFT code (48 atoms): 1,478 s on 8 vCPUs (Intel Xeon).", "DD-RSH-CAM relaxation, with a search for lower states, in our DFT code, 5 runs (48 atoms): 352 to 2,137 s each on 8 vCPUs (AMD EPYC, Intel Xeon).", "DD-RSH-CAM band edges of the host in our DFT code, 2 runs (8 atoms): 37 to 47 s each on 16 vCPUs (AMD EPYC, Intel Xeon).", "DD-RSH-CAM relaxation of the host's own cell in our DFT code (8 atoms): 96 s on 8 vCPUs (Intel Xeon).", "HSE06 single point of a reference in our DFT code, 2 runs (2 to 3 atoms): 10 to 26 s each on 8 vCPUs (AMD EPYC).", "r²SCAN+rVV10 single point, with a search for lower states, in our DFT code, 3 runs (48 atoms): 52 to 214 s each on 8 vCPUs (AMD EPYC, Intel Xeon).", "r²SCAN+rVV10 single point of a reference in our DFT code, 2 runs (2 to 3 atoms): 4 to 19 s each on 8 vCPUs (AMD EPYC)."]}